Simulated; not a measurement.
{"formula": "Co3Ni12Ga", "space_group": "P4/mmm", "property": "Bader charges", "method": {"name": "r²SCAN, with Bader's analysis of the density", "program": "our DFT code", "known_error": "In our tests on over 100 crystals, our DFT code's and VASP's mean charges of an element differed by 0.01 e in the median, and by about 0.3 e at most, in perchlorates, where our DFT code's match a calculation with all the electrons."}, "notes": ["Sites are numbered by element in the order of the structure's list, and are given only where an element's atoms differ by 0.05 e or more.", "A Bader charge is not an oxidation state: in a salt it's usually smaller, and in an alloy it also counts how the atoms share the space.", "Our own script averages the atoms' charges, and gives any maximum of the density on a bond between two like atoms of a non-metal or metalloid to those atoms.", "Electrons between the atoms, as in an electride, count as an atom's unless the density has a maximum there.", "The remaining notes are on the crystal's structure and ground state.", "r²SCAN puts the magnetic metals Cr, Fe and Co too low in energy beside many of their compounds, so one that has been made can seem unstable, most of all where that element is among its competing phases.", "r²SCAN can give a metal moments that are too large, or that the real one lacks, and can choose the wrong order."], "caution": "The crystal's structure or ground state is in some doubt; see the notes after the results.", "values": {"mean_charges_e": {"Co": 0.24, "Ni": -0.1, "Ga": 0.43}, "charges_of_unlike_sites_e": {"Ni1": -0.07, "Ni2": -0.17, "Ni3": -0.07, "Ni4": -0.08, "Ni5": -0.11}, "mean_basin_volumes_Å3": {"Co": 10.3, "Ni": 10.8, "Ga": 10.9}}, "structure": {"cell": {"a": 3.492, "c": 14.092}, "sites": [["Co", "1a", 0, 0, 0], ["Co", "2g", 0, 0, 0.2485], ["Ni", "1c", 0.5, 0.5, 0], ["Ni", "1d", 0.5, 0.5, 0.5], ["Ni", "2h", 0.5, 0.5, 0.2486], ["Ni", "4i", 0, 0.5, 0.1241], ["Ni", "4i", 0, 0.5, 0.3716], ["Ga", "1b", 0, 0, 0.5]], "relaxed_in": "r²SCAN", "starting_structure": "a calculated one from the Alexandria database"}, "ground_state": {"method": "r²SCAN", "program": "our DFT code", "energy_above_hull_meV_per_atom": 21, "magnetic_order": "ferromagnetic", "kind_of_order_is_decided_in_this_method": false}, "notes_on_the_results": {"notes": ["The remaining notes are on the crystal's structure and ground state.", "The magnetic order is undecided, since the lowest states are too close to rank with confidence."]}, "run_times": {"this_property": ["Our DFT code, r²SCAN single point with Bader charges (16 atoms, 1,568 k-points, spin-polarised): 1.7 min on 16 vCPUs (AMD EPYC)."]}}